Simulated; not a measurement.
{"formula": "Ba6In2Bi", "space_group": "Immm", "property": "Bader charges", "method": {"name": "r²SCAN, with Bader's analysis of the density", "program": "our DFT code", "known_error": "In our tests on over 100 crystals, our DFT code's and VASP's mean charges of an element differed by 0.01 e in the median, and by about 0.3 e at most, in perchlorates, where our DFT code's match a calculation with all the electrons."}, "notes": ["Sites are numbered by element in the order of the structure's list, and are given only where an element's atoms differ by 0.05 e or more.", "A Bader charge is not an oxidation state: in a salt it's usually smaller, and in an alloy it also counts how the atoms share the space.", "Our own script averages the atoms' charges, and gives any maximum of the density on a bond between two like atoms of a non-metal or metalloid to those atoms.", "The values leave out spin–orbit coupling."], "caution": "Some of these results are doubtful; see the notes after them.", "structure": {"cell": {"a": 11.158, "b": 12.104, "c": 12.643}, "sites": [["Ba", "8l", 0, 0.2999, 0.2261], ["Ba", "8m", 0.2056, 0, 0.1668], ["Ba", "8n", 0.2804, 0.3208, 0], ["In", "4g", 0, 0.1322, 0], ["In", "4i", 0, 0, 0.3791], ["Bi", "2b", 0, 0.5, 0.5], ["Bi", "2d", 0.5, 0, 0.5]], "relaxed_in": "r²SCAN", "starting_structure": "a calculated one from the Alexandria database"}, "values": {"mean_charges_e": null}, "ground_state": {"method": "r²SCAN", "program": "our DFT code", "energy_above_hull_meV_per_atom": 86, "magnetic_order": "ferromagnetic", "kind_of_order_is_decided_in_this_method": false}, "notes_on_the_results": {"notes": ["A run for this analysis departs from the ground state's: a moment differs by 0.40 μB. So one of the two isn't converged, or they are in different states. For that reason its figures, which follow, don't count as the crystal's values.", "Bader charges, in e, as each element's mean: Ba +0.87, In −1.62 and Bi −1.97.", "Where an element's atoms differ, their charges by site are: Ba1 +0.63, Ba2 +0.95, Ba3 +1.02, In1 −1.58, In2 −1.67, Bi1 −2.01 and Bi2 −1.92.", "The atoms' regions have mean volumes, in Å³, of: Ba 41.7, In 51.9 and Bi 73.1.", "The remaining notes are on the crystal's structure and ground state.", "The magnetic order is undecided, since a rougher run with opposed spins, which are slight within the atomic spheres, ended near or below parallel spins and wasn't followed up. DFT often gives a metal weak moments that the real one lacks, so this one's may not be real."]}, "run_times": {"this_property": ["Our DFT code, r²SCAN single point with Bader charges (18 atoms, 96 k-points, spin-polarised): 5.0 min on 16 vCPUs (Intel Xeon)."]}}